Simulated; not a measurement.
{"formula": "BaMg3Sn3", "space_group": "P2_1/m", "property": "Bader charges", "method": {"name": "r²SCAN, with Bader's analysis of the density", "program": "our DFT code", "known_error": "In our tests on over 100 crystals, our DFT code's and VASP's mean charges of an element differed by 0.01 e in the median, and by about 0.3 e at most, in perchlorates, where our DFT code's match a calculation with all the electrons."}, "notes": ["Sites are numbered by element in the order of the structure's list, and are given only where an element's atoms differ by 0.05 e or more.", "A Bader charge is not an oxidation state: in a salt it's usually smaller, and in an alloy it also counts how the atoms share the space.", "Our own script averages the atoms' charges, and gives any maximum of the density on a bond between two like atoms of a non-metal or metalloid to those atoms.", "Electrons between the atoms, as in an electride, count as an atom's unless the density has a maximum there.", "The values leave out spin–orbit coupling.", "The remaining notes are on the crystal's structure and ground state.", "r²SCAN puts grey tin, the reference for Sn, about 0.1 eV per atom too far below white tin, the metal (against the real difference in Mehl et al., arXiv:2010.07168). So a metal's formation energy can be about 0.1 eV too high for each Sn atom, as our fit to measured intermetallics also finds, with a wide scatter. That changes its energy above the hull only where elemental Sn is a competing phase."], "structure": {"cell": {"a": 7.891, "b": 4.983, "c": 10.654, "beta": 94.5}, "sites": [["Ba", "2e", 0.0688, 0.25, 0.2011], ["Mg", "2e", 0.2235, 0.25, 0.6383], ["Mg", "2e", 0.5246, 0.25, 0.4066], ["Mg", "2e", 0.6228, 0.25, 0.9918], ["Sn", "2e", 0.2509, 0.25, 0.9045], ["Sn", "2e", 0.5907, 0.25, 0.7107], ["Sn", "2e", 0.8805, 0.25, 0.5237]], "relaxed_in": "r²SCAN", "starting_structure": "a calculated one from the Alexandria database"}, "values": {"mean_charges_e": {"Ba": 1.27, "Mg": 1.43, "Sn": -1.86}, "charges_of_unlike_sites_e": {"Sn1": -2.22, "Sn2": -1.97, "Sn3": -1.38}, "mean_basin_volumes_Å3": {"Ba": 30.8, "Mg": 9.1, "Sn": 50.3}}, "ground_state": {"method": "r²SCAN", "program": "our DFT code", "energy_above_hull_meV_per_atom": 103, "magnetic_order": "none"}, "run_times": {"this_property": ["Our DFT code, r²SCAN single point with Bader charges (14 atoms, 200 k-points): 22 s on 16 vCPUs (AMD EPYC)."]}}